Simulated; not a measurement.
{"formula": "Ag2GaBO4", "space_group": "I-4", "property": "point defect", "of": {"defect": "B vacancy"}, "method": {"name": "HSE06 supercell at one k-point, with the atoms held where r²SCAN left them after a search in PBEsol, and corrected for its size", "program": "VASP 6.6.1, with our DFT code for the band gap and the permittivities, and pydefect 0.10.1 for the correction", "known_error": "This sort of defect wasn't checked systematically, but donors' levels deeper than 0.1 eV were 0.3 eV from measured ones on average, and anion vacancies' 0.5 eV."}, "notes": ["Charges from +1 to −3 were calculated, in a supercell of 64 atoms whose images lie 9.8 Å apart. There, at one mean-value k-point, away from Γ, VASP relaxed 31 defect structures with PBEsol, and then, with r²SCAN, the best at each charge that the defect held. A relaxation stops, often at its first step in the second functional, once it is predicted to gain under 4 meV more in the first or 8 meV in the second, and that gain is counted. One that runs out of steps may have up to 50 meV left. The size correction (after Kumagai and Oba) uses a static permittivity of 10.7 to 11.7 by axis.", "Only the nearest neighbours are listed, so longer bonds may be left out.", "The remaining notes are on the crystal's structure and ground state.", "r²SCAN puts Cu's and Ag's filled d levels too high, so such a compound's gap is typically 0.8 to 1.5 eV too narrow, and can close."], "caution": "Some of these results are doubtful; see the notes after them.", "structure": {"cell": {"a": 4.894, "c": 7.507}, "sites": [["Ag", "2a", 0, 0, 0], ["Ag", "2c", 0, 0.5, 0.25], ["Ga", "2b", 0, 0, 0.5], ["B", "2d", 0, 0.5, 0.75], ["O", "8g", 0.1277, 0.2842, 0.6385]], "relaxed_in": "r²SCAN", "starting_structure": "a calculated one from the Alexandria database"}, "values": {"host_band_gap_eV": 2.07, "stable_charges": [1, 0, -1, -2], "transition_levels": [{"charges": "+1/0", "above_valence_band_eV": 0.16, "below_conduction_band_eV": 1.91}, {"charges": "0/-1", "above_valence_band_eV": 1.25, "below_conduction_band_eV": 0.83}, {"charges": "-1/-2", "above_valence_band_eV": 1.61, "below_conduction_band_eV": 0.46}]}, "ground_state": {"method": "r²SCAN", "program": "our DFT code", "energy_above_hull_meV_per_atom": 77, "magnetic_order": "none"}, "notes_on_the_results": {"notes": ["VASP then ran HSE06 on four of the defect's structures and on the perfect cell, with the atoms held. Those are the states that were stable in r²SCAN or might become so, and the hybrid hasn't tested any other charge. The valence-band top is the perfect cell's highest level, moved by r²SCAN's step from its k-point to the true top, and the gap of 2.1 eV is HSE06's by our DFT code.", "As the Fermi level rises through the gap, the defect's charge goes from +1 to 0, then −1, then −2. (+1/0) lies 0.16 eV above the valence-band top and 1.91 eV below the conduction-band bottom. (0/−1) lies 1.25 eV above the valence-band top and 0.83 eV below the conduction-band bottom. (−1/−2) lies 1.61 eV above the valence-band top and 0.46 eV below the conduction-band bottom.", "Counting from the valence-band top, the study from r²SCAN's energies, in the same gap, has (0/−1) at 1.50 eV.", "At a charge of −2, with one unpaired electron and 72% of the atoms' spin on one Ag and three O, its 4 nearest O (at first 1.49 Å away) move about 0.35 Å outwards. At a charge of −1, its 4 nearest O (at first 1.49 Å away) move about 0.3 Å outwards. At a charge of 0, with one unpaired electron and 65% of the atoms' spin on two O and three Ag, its 4 nearest O (at first 1.49 Å away) move about 0.3 Å outwards. At a charge of +1, one O atom nearby moves 1.0 Å, and then has 1 O at 1.47 Å, while 3 other O atoms move 0.6 to 0.8 Å.", "At a charge of −1 or above, the vacancy's holes can bond the anions around it in many ways. So further starting structures brought those anions together, or moved one towards the empty site. The most promising new structures, if any, were also relaxed in r²SCAN, and count where it finds them clearly lower. A still lower one isn't ruled out. Not every starting structure settled in the search for a distortion that traps a hole at a charge of −1, so a lower state at a charge of 0 may have been missed.", "In the study in r²SCAN, the last hole at a charge of +1 is bound hardly more deeply, if at all, than one that traps itself in the perfect crystal, which gains 0.61 eV with its self-interaction avoided. So it may belong or pass to the host, and that charge may not be stable."]}, "run_times": {"this_property": ["Our DFT code, r²SCAN single point (8 atoms, 5×5×5 k-mesh): 5 s on 4 vCPUs (Intel Xeon 6975P-C).", "Our DFT code, HSE06 single point with band energies (8 atoms, 6×6×6 k-mesh, bands at 2 k-points): 30 s on 16 vCPUs (AMD EPYC).", "Our DFT code, r²SCAN single point with band energies (8 atoms, 6×6×6 k-mesh, bands at 4 k-points): 11 s on 4 vCPUs (Intel Xeon Platinum 8175M).", "Our DFT code, r²SCAN DFPT Γ-point phonons, permittivity and Born charges with their ground state (8 atoms, 245 k-points, further k-points of its own for the field's response): 1.9 min on 4 vCPUs (Intel Xeon 6975P-C).", "pydefect, finite-size charge corrections, 37 runs: 1 to 3 s each on 4 vCPUs, summing to 82 s.", "Its runs, timed or not, include those on the perfect crystal, and the semilocal search for the defect's structures."]}}